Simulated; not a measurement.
{"formula": "BaZnSbH", "space_group": "P3m1", "property": "effective masses", "method": {"name": "r²SCAN without spin–orbit coupling or phonons, as the bare bands' conductivity masses, averaged over each edge's carriers at 300 K", "program": "The DFT code and BoltzTraP2 26.3.1", "known_error": "In our tests against HSE06 with spin–orbit coupling, r²SCAN's mean masses were 8% off for the electrons of 12 semiconductors and 13% off for the holes of nine, which were mostly too light."}, "notes": ["A carrier's mass is the harmonic mean over directions.", "The distance to the next band is the least at one k-point, among the states within 0.1 eV of the edge.", "Spin–orbit coupling on its heavy atoms can change the masses markedly.", "Spin–orbit coupling splits a degenerate valence top, and can make the holes' density-of-states mass lighter.", "The remaining notes are on the crystal's structure and ground state.", "The gap in r²SCAN is typically 20 to 30% too narrow, by our tests.", "With spin–orbit coupling a gap in r²SCAN is usually too narrow, so it needn't be nearer the real one than the gap without."], "structure": {"cell": {"a": 4.563, "c": 5.22}, "sites": [["Ba", "1a", 0, 0, 0], ["Zn", "1b", "1/3", "2/3", 0.4201], ["Sb", "1c", "2/3", "1/3", 0.5353], ["H", "1b", "1/3", "2/3", 0.0945]], "relaxed_in": "r²SCAN", "starting_structure": "a calculated one from the Alexandria database"}, "values": {"electron_mass_mₑ": 0.18, "electron_masses_by_direction_mₑ": {"in the ab plane": 0.13, "along c": 1.2}, "electron_density_of_states_mass_mₑ": 0.26, "effective_density_of_conduction_states_at_300_K_per_cm3": 3.3e+18, "conduction_bottom_at": "Γ", "distance_to_the_next_conduction_band_eV": 1.83, "hole_mass_mₑ": 0.4, "hole_masses_by_direction_mₑ": {"in the ab plane": 0.29, "along c": 1.7}, "hole_density_of_states_mass_mₑ": 0.75, "effective_density_of_valence_states_at_300_K_per_cm3": 1.6e+19, "valence_top_at": "A", "distance_to_the_next_valence_band_eV": 0.0}, "ground_state": {"method": "r²SCAN", "program": "dft", "energy_above_hull_meV_per_atom": 0, "magnetic_order": "none"}, "notes_on_the_results": {"notes": ["Two bands meet at the valence top, to within 5 meV."]}, "run_times": {"this_property": ["r²SCAN single point with band energies, 5 runs (4 atoms, 5×5×5 k-mesh): from 10 s (bands at 81 k-points) to 17 s (bands at 320 k-points) on 4 vCPUs (Intel Xeon), summing to 71 s.", "BoltzTraP2, band interpolation and Boltzmann transport (4 atoms, 4 bands, 533 irreducible k-points): 8 s on 4 vCPUs (AMD EPYC).", "Together these used 5.3 vCPU-minutes."]}}